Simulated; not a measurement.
{"formula": "Zr2Ni2GaSb", "space_group": "I-42d", "property": "Seebeck coefficient against doping and temperature", "of": {"carriers": "electrons"}, "method": {"name": "Boltzmann equation at a constant relaxation time, on r²SCAN's bands with spin–orbit coupling", "program": "The DFT code and BoltzTraP2 26.3.1", "known_error": "In our tests on 18 doped crystals with gaps under 1 eV in r²SCAN, it missed 76 measured coefficients by 24 μV/K in the median, and nine in ten by under 100."}, "notes": ["BoltzTraP2 interpolated the bands from 206 k-points that symmetry leaves distinct, and misses further points near the edges by about 2 meV.", "Each mass is that of one parabolic band with as many electrons and the same conductivity or Seebeck coefficient. Those are of the electrons alone, and count the undoped crystal's own among them.", "The values without an axis are for grains of all orientations side by side.", "While one sign of carrier conducts, the coefficient depends on how the relaxation time changes with energy, and not on its length. The second set of values has scattering in proportion to the density of states, which in doped crystals missed measurements by more, nearly always falling short, and sometimes had the wrong sign.", "The highest power factor is sought among the dopings of 10¹⁷ to 10²¹ per cm³ that give the coefficient the carriers' own sign, and leave the Fermi level within 0.5 eV of the gap.", "Doping only moves the Fermi level in the static crystal's bands, which is crude at 10²¹ per cm³. Phonon drag and polarons are left out, and whether the crystal can be so doped or so heated isn't calculated.", "The remaining notes are on the crystal's structure and ground state.", "In an intermetallic compound, boride, carbide or silicide of a transition metal, the gap in r²SCAN can be too wide as well as too narrow."], "caution": "Some of these results are doubtful; see the notes after them.", "values": {"net_doping_per_cm3": [1e+18, 1e+19, 1e+20, 1e+21], "seebeck_coefficient_microvolt_per_K": {"300 K": [-576, -379, -192, -51], "600 K": [-582, -464, -269, -99], "900 K": [-286, -388, -315, -137]}, "seebeck_coefficient_with_scattering_by_density_of_states_microvolt_per_K": {"300 K": [-492, -301, -144, -30], "600 K": [-583, -411, -223, -67], "900 K": [-424, -415, -270, -98]}, "seebeck_coefficient_by_axis_microvolt_per_K": {"a": {"300 K": [-567, -371, -188, -54], "600 K": [-571, -463, -270, -102], "900 K": [-255, -375, -317, -140]}, "c": {"300 K": [-596, -397, -200, -44], "600 K": [-606, -465, -269, -91], "900 K": [-357, -416, -311, -130]}}, "conductivity_over_relaxation_time_1e18_per_ohm_m_s": {"300 K": [0.04, 0.4, 4.0, 36], "600 K": [0.045, 0.38, 3.8, 35], "900 K": [0.38, 0.56, 3.6, 34]}, "conductivity_over_relaxation_time_by_axis_1e18_per_ohm_m_s": {"a": {"300 K": [0.042, 0.41, 4.0, 36], "600 K": [0.046, 0.39, 3.8, 36], "900 K": [0.4, 0.58, 3.7, 35]}, "c": {"300 K": [0.037, 0.37, 3.9, 36], "600 K": [0.044, 0.38, 3.8, 34], "900 K": [0.35, 0.54, 3.6, 32]}}, "undoped_seebeck_coefficient_microvolt_per_K": {"600 K": -304, "900 K": -265}, "undoped_seebeck_coefficient_with_scattering_by_density_of_states_microvolt_per_K": {"600 K": -576, "900 K": -421}, "undoped_seebeck_coefficient_by_axis_microvolt_per_K": {"a": {"600 K": -253, "900 K": -232}, "c": {"600 K": -422, "900 K": -343}}, "undoped_conductivity_over_relaxation_time_1e18_per_ohm_m_s": {"600 K": 0.021, "900 K": 0.37}, "undoped_conductivity_over_relaxation_time_by_axis_1e18_per_ohm_m_s": {"a": {"600 K": 0.022, "900 K": 0.39}, "c": {"600 K": 0.019, "900 K": 0.33}}, "undoped_carriers_of_each_sign_per_cm3": {"600 K": 3.9e+17, "900 K": 7.8e+18}, "fermi_level_above_the_conduction_band_bottom_eV": {"300 K": [-0.1, -0.04, 0.03, 0.19], "600 K": [-0.25, -0.14, -0.01, 0.18], "900 K": [-0.28, -0.24, -0.08, 0.16]}, "conductivity_mass_in_electron_masses": {"300 K": [0.71, 0.71, 0.71, 0.78], "600 K": [0.74, 0.74, 0.74, 0.8], "900 K": [0.77, 0.77, 0.78, 0.83]}, "seebeck_mass_in_electron_masses": {"300 K": [1.9, 1.9, 1.9, 1.7], "600 K": [1.9, 1.9, 1.8, 1.8], "900 K": [1.8, 1.8, 1.8, 1.8]}, "highest_power_factor_over_relaxation_time_1e10_W_per_m_K2_s": {"300 K": 16, "600 K": 38, "900 K": 64}, "doping_at_that_power_factor_per_cm3": {"300 K": 2e+20, "600 K": 4e+20, "900 K": 9e+20}, "seebeck_coefficient_at_that_power_factor_microvolt_per_K": {"300 K": -141, "600 K": -152, "900 K": -147}, "gap_of_these_bands_eV": 0.71}, "structure": {"cell": {"a": 6.005, "c": 11.986}, "sites": [["Zr", "8c", 0, 0, 0.2427], ["Ni", "8d", 0.2495, 0.25, 0.125], ["Ga", "4a", 0, 0, 0], ["Sb", "4b", 0, 0, 0.5]], "relaxed_in": "r²SCAN", "starting_structure": "a calculated one from the Open Quantum Materials Database"}, "ground_state": {"method": "r²SCAN", "program": "dft", "energy_above_hull_meV_per_atom": 0, "magnetic_order": "none"}, "notes_on_the_results": {"notes": ["The undoped crystal's own electrons and holes change the coefficient by 10 μV/K or more up to 10¹⁸ per cm³ at 600 K and up to 10¹⁹ at 900 K, and the second set's often at heavier doping and lower temperature too. Those values hang on the gap, and on giving electrons and holes the same relaxation time. HSE06 gives these bands a gap of 0.71 eV.", "The bands have a gap of 0.71 eV, against a gap of 0.71 eV without spin–orbit coupling.", "Within 0.3 eV of their bottom, the conduction bands have minima at Γ (one valley) and at the zone-boundary point k = (0, 0, 1) (one valley, shared by 2 bands, 0.02 eV higher). Here k is in the reciprocal axes of the conventional cell. Valleys with a barrier of under 15 meV between them count as one.", "The undoped values hang on the gap, and the coefficient above all on the assumption that electrons and holes have the same relaxation time. At 300 K the gap is too wide for the sums to give them."]}, "run_times": {"this_property": ["r²SCAN+SOC single point with band energies, 3 runs (12 atoms, 5×5×5 k-mesh): from 22 s (bands at 27 k-points) to 62 s (bands at 102 k-points) on 16 vCPUs (AMD EPYC), summing to 2.0 min.", "BoltzTraP2, band interpolation and Boltzmann transport (12 atoms, 26 bands, 206 irreducible k-points): 9 s on 4 vCPUs (AMD EPYC).", "BoltzTraP2, band interpolation and search for valleys (12 atoms, 26 bands, 206 irreducible k-points): 4 s on 4 vCPUs (AMD EPYC).", "Together these used 33 vCPU-minutes."]}}